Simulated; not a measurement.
{"series": "on α-cristobalite SiO₂(101) with 4.9 single silanols per nm²: first TaL₅ binds at O–H and loses L as HL; and in this step NH₃ replaces the grafted group's L with NH₂, releasing HL", "what_changes": "the ligand L", "about": "These values are gathered from the members' own records, and the series may have further members that aren't given here. A pair of members is compared in the methods that have both. The methods disagree on it if two put it in opposite orders, each by more than any stated margin, and it's otherwise too close to tell if one is within that margin. Signs are counted likewise. A percentage is null where the mean size is within the margin. Agreement between methods doesn't show that they're right.", "quantities": [{"quantity": "the largest rise on the whole way from the reactants to the products, any desorption included, in eV", "methods_and_checks": ["Plane-wave PAW DFT on slabs in the DFT code, with no zero-point terms. A learned potential proposed the structures, r²SCAN+rVV10 converged them, and any other method is a single point on those. This sort of step missed our check against measurements. Against 4 measured apparent activation energies, of silanes with silica's OH and of water with Al–CH₃, with zero-point terms added, r²SCAN+rVV10 was off by 0.27 eV on average (31% of their mean size), and too low in 2. On the same structures the error was 0.26 eV (30%) in HSE06-D3(BJ), 0.28 eV (33%) in rev-vdW-DF2, 0.48 eV (56%) in RPBE. Of 5 differences over 0.3 eV between those cases, r²SCAN+rVV10 had the right sign in 3, and was off by 0.45 eV (55%) on average. One reference was measured in supercritical CO₂, and one is our slope through two measured rates. No barrier of a metal precursor, or on a nitride, was checked. As a rough test of energies, one molecule's ligand exchanges in r²SCAN+rVV10 released this share of a whole cycle's measured heat, which includes the film's condensation: 72% for Al₂O₃. RPBE has no dispersion term, so can put a state that dispersion binds, as it does a large adsorbed molecule, far too high. The methods' agreement is therefore also counted without it."], "members": [{"member": "Cl", "r²SCAN+rVV10": 1.98, "HSE06-D3(BJ)": 1.93, "rev-vdW-DF2": 1.81, "RPBE": 1.51, "ωB97M-V": 1.9}, {"member": "NMe₂", "note": "Its own record lists a doubt.", "r²SCAN+rVV10": 1.15, "HSE06-D3(BJ)": 0.94, "rev-vdW-DF2": 1.05, "RPBE": 0.55, "ωB97M-V": 1.2}], "agreement": {"margin": 0.03, "all methods but RPBE": {"on_each_member's_sign": {"agree": 2, "disagree": 0}, "on_each_pair's_order": {"agree": 1, "disagree": 0}}, "all methods": {"on_each_member's_sign": {"agree": 2, "disagree": 0}, "on_each_pair's_order": {"agree": 1, "disagree": 0}}, "HSE06-D3(BJ) against r²SCAN+rVV10": {"on_each_member's_sign": {"agree": 2, "disagree": 0}, "on_each_pair's_order": {"agree": 1, "disagree": 0}, "mean_difference": -0.13, "mean_absolute_difference_as_percent_of_the_mean_size": 8.3, "mean_absolute_difference_in_changes_between_members_as_percent_of_their_mean_size": 19.3}, "rev-vdW-DF2 against r²SCAN+rVV10": {"on_each_member's_sign": {"agree": 2, "disagree": 0}, "on_each_pair's_order": {"agree": 1, "disagree": 0}, "mean_difference": -0.135, "mean_absolute_difference_as_percent_of_the_mean_size": 8.6, "mean_absolute_difference_in_changes_between_members_as_percent_of_their_mean_size": 8.4}, "ωB97M-V against r²SCAN+rVV10": {"on_each_member's_sign": {"agree": 2, "disagree": 0}, "on_each_pair's_order": {"agree": 1, "disagree": 0}, "mean_difference": -0.015, "mean_absolute_difference_as_percent_of_the_mean_size": 4.2, "mean_absolute_difference_in_changes_between_members_as_percent_of_their_mean_size": 15.7}, "RPBE against r²SCAN+rVV10": {"on_each_member's_sign": {"agree": 2, "disagree": 0}, "on_each_pair's_order": {"agree": 1, "disagree": 0}, "mean_difference": -0.535, "mean_absolute_difference_as_percent_of_the_mean_size": 34.2, "mean_absolute_difference_in_changes_between_members_as_percent_of_their_mean_size": 15.7}}}, {"quantity": "the saddle's energy from the gas, in eV", "methods_and_checks": ["Plane-wave PAW DFT on slabs in the DFT code, with no zero-point terms. A learned potential proposed the structures, r²SCAN+rVV10 converged them, and any other method is a single point on those. This sort of step missed our check against measurements. Against 4 measured apparent activation energies, of silanes with silica's OH and of water with Al–CH₃, with zero-point terms added, r²SCAN+rVV10 was off by 0.27 eV on average (31% of their mean size), and too low in 2. On the same structures the error was 0.26 eV (30%) in HSE06-D3(BJ), 0.28 eV (33%) in rev-vdW-DF2, 0.48 eV (56%) in RPBE. Of 5 differences over 0.3 eV between those cases, r²SCAN+rVV10 had the right sign in 3, and was off by 0.45 eV (55%) on average. One reference was measured in supercritical CO₂, and one is our slope through two measured rates. No barrier of a metal precursor, or on a nitride, was checked. As a rough test of energies, one molecule's ligand exchanges in r²SCAN+rVV10 released this share of a whole cycle's measured heat, which includes the film's condensation: 72% for Al₂O₃. RPBE has no dispersion term, so can put a state that dispersion binds, as it does a large adsorbed molecule, far too high. The methods' agreement is therefore also counted without it."], "members": [{"member": "Cl", "r²SCAN+rVV10": 0.05, "HSE06-D3(BJ)": 0.03, "rev-vdW-DF2": 0.08, "RPBE": 0.34, "ωB97M-V": 0.16}, {"member": "NMe₂", "note": "Its own record lists a doubt. Its saddle is very loose, or another motion's.", "r²SCAN+rVV10": -0.11, "HSE06-D3(BJ)": 0.02, "rev-vdW-DF2": 0.03, "RPBE": 0.55, "ωB97M-V": -0.12}], "agreement": {"margin": 0.03, "all methods but RPBE": {"on_each_member's_sign": {"agree": 0, "disagree": 0, "too_close_to_tell": 2}, "on_each_pair's_order": {"agree": 0, "disagree": 0, "too_close_to_tell": 1}}, "all methods": {"on_each_member's_sign": {"agree": 0, "disagree": 1, "too_close_to_tell": 1}, "on_each_pair's_order": {"agree": 0, "disagree": 1}}, "HSE06-D3(BJ) against r²SCAN+rVV10": {"on_each_member's_sign": {"agree": 0, "disagree": 0, "too_close_to_tell": 2}, "on_each_pair's_order": {"agree": 0, "disagree": 0, "too_close_to_tell": 1}, "mean_difference": 0.055, "mean_absolute_difference_as_percent_of_the_mean_size": 93.8, "mean_absolute_difference_in_changes_between_members_as_percent_of_their_mean_size": 93.8}, "rev-vdW-DF2 against r²SCAN+rVV10": {"on_each_member's_sign": {"agree": 1, "disagree": 0, "too_close_to_tell": 1}, "on_each_pair's_order": {"agree": 1, "disagree": 0}, "mean_difference": 0.085, "mean_absolute_difference_as_percent_of_the_mean_size": 106.2, "mean_absolute_difference_in_changes_between_members_as_percent_of_their_mean_size": 68.8}, "ωB97M-V against r²SCAN+rVV10": {"on_each_member's_sign": {"agree": 2, "disagree": 0}, "on_each_pair's_order": {"agree": 1, "disagree": 0}, "mean_difference": 0.05, "mean_absolute_difference_as_percent_of_the_mean_size": 75.0, "mean_absolute_difference_in_changes_between_members_as_percent_of_their_mean_size": 75.0}, "RPBE against r²SCAN+rVV10": {"on_each_member's_sign": {"agree": 1, "disagree": 1}, "on_each_pair's_order": {"agree": 0, "disagree": 1}, "mean_difference": 0.475, "mean_absolute_difference_as_percent_of_the_mean_size": 593.8, "mean_absolute_difference_in_changes_between_members_as_percent_of_their_mean_size": 231.2}}}, {"quantity": "the adsorption energy, in eV", "methods_and_checks": ["Plane-wave PAW DFT on slabs in the DFT code, with no zero-point terms. A learned potential proposed the structures, r²SCAN+rVV10 converged them, and any other method is a single point on those. This sort of step missed our check against measurements. Against 4 measured apparent activation energies, of silanes with silica's OH and of water with Al–CH₃, with zero-point terms added, r²SCAN+rVV10 was off by 0.27 eV on average (31% of their mean size), and too low in 2. On the same structures the error was 0.26 eV (30%) in HSE06-D3(BJ), 0.28 eV (33%) in rev-vdW-DF2, 0.48 eV (56%) in RPBE. Of 5 differences over 0.3 eV between those cases, r²SCAN+rVV10 had the right sign in 3, and was off by 0.45 eV (55%) on average. One reference was measured in supercritical CO₂, and one is our slope through two measured rates. No barrier of a metal precursor, or on a nitride, was checked. As a rough test of energies, one molecule's ligand exchanges in r²SCAN+rVV10 released this share of a whole cycle's measured heat, which includes the film's condensation: 72% for Al₂O₃. RPBE has no dispersion term, so can put a state that dispersion binds, as it does a large adsorbed molecule, far too high. The methods' agreement is therefore also counted without it."], "members": [{"member": "Cl", "note": "In its adsorbed state a bond of the surface's own has already changed.", "r²SCAN+rVV10": -1.49, "HSE06-D3(BJ)": -1.54, "rev-vdW-DF2": -1.4, "RPBE": -1.17, "ωB97M-V": -1.48}, {"member": "NMe₂", "note": "Its own record lists a doubt.", "r²SCAN+rVV10": -0.69, "HSE06-D3(BJ)": -0.55, "rev-vdW-DF2": -0.56, "RPBE": 0.15, "ωB97M-V": -0.68}], "agreement": {"margin": 0.03, "all methods but RPBE": {"on_each_member's_sign": {"agree": 2, "disagree": 0}, "on_each_pair's_order": {"agree": 1, "disagree": 0}}, "all methods": {"on_each_member's_sign": {"agree": 1, "disagree": 1}, "on_each_pair's_order": {"agree": 1, "disagree": 0}}, "HSE06-D3(BJ) against r²SCAN+rVV10": {"on_each_member's_sign": {"agree": 2, "disagree": 0}, "on_each_pair's_order": {"agree": 1, "disagree": 0}, "mean_difference": 0.045, "mean_absolute_difference_as_percent_of_the_mean_size": 8.7, "mean_absolute_difference_in_changes_between_members_as_percent_of_their_mean_size": 23.7}, "rev-vdW-DF2 against r²SCAN+rVV10": {"on_each_member's_sign": {"agree": 2, "disagree": 0}, "on_each_pair's_order": {"agree": 1, "disagree": 0}, "mean_difference": 0.11, "mean_absolute_difference_as_percent_of_the_mean_size": 10.1, "mean_absolute_difference_in_changes_between_members_as_percent_of_their_mean_size": 5.0}, "ωB97M-V against r²SCAN+rVV10": {"on_each_member's_sign": {"agree": 2, "disagree": 0}, "on_each_pair's_order": {"agree": 1, "disagree": 0}, "mean_difference": 0.01, "mean_absolute_difference_as_percent_of_the_mean_size": 0.9, "mean_absolute_difference_in_changes_between_members_as_percent_of_their_mean_size": 0.0}, "RPBE against r²SCAN+rVV10": {"on_each_member's_sign": {"agree": 1, "disagree": 1}, "on_each_pair's_order": {"agree": 1, "disagree": 0}, "mean_difference": 0.58, "mean_absolute_difference_as_percent_of_the_mean_size": 53.2, "mean_absolute_difference_in_changes_between_members_as_percent_of_their_mean_size": 65.0}}}, {"quantity": "the reaction energy, in eV", "methods_and_checks": ["Plane-wave PAW DFT on slabs in the DFT code, with no zero-point terms. A learned potential proposed the structures, r²SCAN+rVV10 converged them, and any other method is a single point on those. This sort of step missed our check against measurements. Against 4 measured apparent activation energies, of silanes with silica's OH and of water with Al–CH₃, with zero-point terms added, r²SCAN+rVV10 was off by 0.27 eV on average (31% of their mean size), and too low in 2. On the same structures the error was 0.26 eV (30%) in HSE06-D3(BJ), 0.28 eV (33%) in rev-vdW-DF2, 0.48 eV (56%) in RPBE. Of 5 differences over 0.3 eV between those cases, r²SCAN+rVV10 had the right sign in 3, and was off by 0.45 eV (55%) on average. One reference was measured in supercritical CO₂, and one is our slope through two measured rates. No barrier of a metal precursor, or on a nitride, was checked. As a rough test of energies, one molecule's ligand exchanges in r²SCAN+rVV10 released this share of a whole cycle's measured heat, which includes the film's condensation: 72% for Al₂O₃. RPBE has no dispersion term, so can put a state that dispersion binds, as it does a large adsorbed molecule, far too high. The methods' agreement is therefore also counted without it."], "members": [{"member": "Cl", "note": "In RPBE another of its products lies lower.", "r²SCAN+rVV10": 0.37, "HSE06-D3(BJ)": 0.37, "rev-vdW-DF2": 0.36, "RPBE": 0.38, "ωB97M-V": 0.29}, {"member": "NMe₂", "note": "Its own record lists a doubt.", "r²SCAN+rVV10": -0.11, "HSE06-D3(BJ)": -0.15, "rev-vdW-DF2": -0.1, "RPBE": -0.63, "ωB97M-V": -0.09}], "agreement": {"margin": 0.03, "all methods but RPBE": {"on_each_member's_sign": {"agree": 2, "disagree": 0}, "on_each_pair's_order": {"agree": 1, "disagree": 0}}, "all methods": {"on_each_member's_sign": {"agree": 2, "disagree": 0}, "on_each_pair's_order": {"agree": 1, "disagree": 0}}, "HSE06-D3(BJ) against r²SCAN+rVV10": {"on_each_member's_sign": {"agree": 2, "disagree": 0}, "on_each_pair's_order": {"agree": 1, "disagree": 0}, "mean_difference": -0.02, "mean_absolute_difference_as_percent_of_the_mean_size": 8.3, "mean_absolute_difference_in_changes_between_members_as_percent_of_their_mean_size": 8.3}, "rev-vdW-DF2 against r²SCAN+rVV10": {"on_each_member's_sign": {"agree": 2, "disagree": 0}, "on_each_pair's_order": {"agree": 1, "disagree": 0}, "mean_difference": 0.0, "mean_absolute_difference_as_percent_of_the_mean_size": 4.2, "mean_absolute_difference_in_changes_between_members_as_percent_of_their_mean_size": 4.2}, "ωB97M-V against r²SCAN+rVV10": {"on_each_member's_sign": {"agree": 2, "disagree": 0}, "on_each_pair's_order": {"agree": 1, "disagree": 0}, "mean_difference": -0.03, "mean_absolute_difference_as_percent_of_the_mean_size": 20.8, "mean_absolute_difference_in_changes_between_members_as_percent_of_their_mean_size": 20.8}, "RPBE against r²SCAN+rVV10": {"on_each_member's_sign": {"agree": 2, "disagree": 0}, "on_each_pair's_order": {"agree": 1, "disagree": 0}, "mean_difference": -0.255, "mean_absolute_difference_as_percent_of_the_mean_size": 110.4, "mean_absolute_difference_in_changes_between_members_as_percent_of_their_mean_size": 110.4}}}]}